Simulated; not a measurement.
{"conductor": "Rh (fcc)", "boundary": "Σ83 (735)[11-2] symmetric tilt boundary", "disorientation_deg": 42.7, "series": ["The resistance of grain boundaries in Rh (fcc): symmetric tilt about [11-2]", "The resistance of the Σ83 (735)[11-2] symmetric tilt boundary in cubic conductors"], "method": "Landauer transmission at zero bias between two semi-infinite perfect crystals, from plane-wave PAW DFT in our DFT code, in r²SCAN, PBEsol and LAK (the meta-GGA of Lebeda, Aschebrock and Kümmel), all on one structure. The junction's potential comes from a slab of 115 atoms, with about 15 Å or more of each crystal, k-points that span 38 Å or more, a Gaussian smearing of 0.1 eV and no search for lower electronic states. The program then solved that slab again with Fermi–Dirac occupations at 300 K, on k-points that it chose for an error of 1% in the resistance (216 inequivalent ones in r²SCAN, where the table of runs counts the first run's). Each crystal's potential comes from a bulk run of its own. The plane waves fade out smoothly around 450 eV in r²SCAN, 360 eV in PBEsol and 570 eV in LAK. The conductance per area, G, is averaged over the electrons' energies at 300 K, with the atoms at rest, and is summed over 448 inequivalent k-points in r²SCAN, which the program refined. With G₁ and G₂ the perfect crystals' ballistic conductances, the specific resistance is 1/G − (1/G₁ + 1/G₂)/2, a formula that takes the arriving electrons' directions to be randomised. 1 fΩ m² is 10⁻¹⁵ Ω m².", "structure_found_by": "The clean boundary is flat, ordered and at 0 K. 817 trials on interatomic potentials, ranked by the learned potential PET-MAD, proposed its forms. r²SCAN relaxed the best in a periodic bicrystal, whose boundaries are about 12 Å apart, and this is the lowest that ended soundly, or the simplest that ties with it. It was then set between two perfect crystals at r²SCAN's lattice, which were held at the offset of that bicrystal's grains, and r²SCAN relaxed the 18 Å between them again, in a slab with about 7 Å or more of each.", "tests": "On 15 ordered grain boundaries in 11 conductors, 25 Å of each crystal in the slab changed the resistance by at most 0.5%. Relaxing a region about 10 Å thicker around each of those boundaries changed its resistance by at most 2%. As a second code, SIESTA with TBtrans repeated 200 of our smaller ordered boundaries in PBEsol, on the same structures and by the same formula. Of those, 95 had a guest, and 183 were drawn at random. It gave no result on 2 more. Our DFT code's whole resistance differed from SIESTA's by a median 1.3%, and by at most 20%.", "lab_check": "This method missed its lab check. As a share of what measured polycrystals show for each boundary crossed, which is itself uncertain by up to twofold, the median resistance of clean coincidence boundaries was about 90% in Al, 20% in Cu and 20% in Ni. Against less certain measurements it was about 50% in Au and 80% in Mo. Aluminium's coherent twin resisted 9 times as much as in its one measurement, in each of two programs. Earlier studies by this method missed too, as real boundaries in bulk metals resisted more than the calculated ones.", "results": {"r²SCAN": {"specific_resistance_fOhm_m2": 0.47, "conductance_per_fOhm_m2": 1.101, "perfect_crystal's_ballistic_conductance_per_fOhm_m2": 2.29, "percent_of_channels_reflected": 51.8, "program's_estimate_of_the_k_sum's_error_in_the_conductance_percent": 0.8}, "PBEsol": {"specific_resistance_fOhm_m2": 0.474, "conductance_per_fOhm_m2": 1.094, "perfect_crystal's_ballistic_conductance_per_fOhm_m2": 2.27, "percent_of_channels_reflected": 51.8, "program's_estimate_of_the_k_sum's_error_in_the_conductance_percent": 0.9}, "LAK": {"specific_resistance_fOhm_m2": 0.462, "conductance_per_fOhm_m2": 1.116, "perfect_crystal's_ballistic_conductance_per_fOhm_m2": 2.3, "percent_of_channels_reflected": 51.5, "program's_estimate_of_the_k_sum's_error_in_the_conductance_percent": 0.7}}, "range_across_methods_as_percent_of_their_mean": 2.6, "resistivity_that_one_such_boundary_across_a_line_every_10_nm_would_add_uOhm_cm": {"r²SCAN": 4.7, "PBEsol": 4.74, "LAK": 4.62}, "copper_calculated_likewise": {"boundary": "Σ83 (735)[11-2] symmetric tilt boundary", "specific_resistance_fOhm_m2": {"r²SCAN": 0.196, "PBEsol": 0.193, "LAK": 0.202}, "this_boundary's_over_that": {"r²SCAN": 2.4, "PBEsol": 2.5, "LAK": 2.3}}, "the_boundary": {"about": "In r²SCAN, for the clean boundary in the periodic bicrystal. A bond joins atoms within 3.24 Å. An atom is disturbed if its neighbours lie, as a root mean square, over a tenth of the shortest bond from their places in either grain.", "lattice_constants_A": [3.801, 3.801, 3.801], "energy_J_m2": 1.398, "excess_volume_A3_per_A2": 0.28, "repeat's_area_A2": 32.9, "the_boundary's_plane_is": "no mirror or glide plane", "disturbed_atoms_per_nm2": 36.5, "net_bonds_missing_per_nm2": 24.3, "shortest_distances_A": {"bicrystal": {"Rh–Rh": 2.47}, "bulk": {"Rh–Rh": 2.69}}}, "its_electrons": {"method": "r²SCAN", "percent_reflected_at_0.15_eV_below_the_Fermi_level_at_it_and_0.15_eV_above": [52, 52, 51], "least_and_most_Bader_charge_e": {"between_the_crystals": {"Rh": [-0.02, 0.03]}, "in_the_lower_crystal": {"Rh": 0.0}}}, "structure": {"repeat_in_the_plane_A": [[4.6548, 0.0, 0.0], [-0.7758, 7.0679, 0.0]], "lower_crystal": {"fills_the_heights_below_A": 3.424, "vectors_A": [[4.6548, 0.0, 0.0], [-0.7758, 7.0679, 0.0], [2.3274, -1.2773, 0.4172]], "atoms_A": [["Rh", 1.15, 5.014, 6.136]]}, "atoms_between_A": [["Rh", 1.93, 5.612, 3.63], ["Rh", -0.396, 4.328, 4.062], ["Rh", 1.935, 3.057, 4.459], ["Rh", 4.259, 1.77, 4.888], ["Rh", 1.933, 0.495, 5.305], ["Rh", 3.484, 6.283, 5.717], ["Rh", 1.165, 5.011, 6.147], ["Rh", 3.484, 3.735, 6.558], ["Rh", 1.162, 2.456, 6.947], ["Rh", 3.483, 1.184, 7.386], ["Rh", 0.374, 6.966, 7.805], ["Rh", 2.7, 5.7, 8.238], ["Rh", 0.378, 4.417, 8.63], ["Rh", 2.695, 3.151, 9.07], ["Rh", 0.411, 1.874, 9.421], ["Rh", 2.69, 0.572, 9.88], ["Rh", -0.385, 6.382, 10.328], ["Rh", 1.969, 5.12, 10.786], ["Rh", -0.42, 3.774, 11.094], ["Rh", 1.935, 2.562, 11.689], ["Rh", 4.267, 1.318, 11.754], ["Rh", 0.356, 5.419, 12.767], ["Rh", 2.645, 6.424, 13.041], ["Rh", 1.26, 0.842, 13.576], ["Rh", 3.46, 2.229, 13.958], ["Rh", 1.163, 3.425, 14.276], ["Rh", 3.517, 4.682, 14.763], ["Rh", 1.184, 5.976, 15.196], ["Rh", 4.274, 0.191, 15.575], ["Rh", 1.952, 1.462, 16.03], ["Rh", 4.292, 2.748, 16.425], ["Rh", 1.954, 4.01, 16.845], ["Rh", -0.365, 5.296, 17.262], ["Rh", 1.97, 6.569, 17.689], ["Rh", 0.413, 0.779, 18.1], ["Rh", 2.749, 2.056, 18.506], ["Rh", 0.414, 3.331, 18.943], ["Rh", 2.737, 4.609, 19.343], ["Rh", 0.408, 5.883, 19.76], ["Rh", 3.516, 0.099, 20.189], ["Rh", 1.185, 1.373, 20.596], ["Rh", 3.509, 2.651, 21.013], ["Rh", 1.184, 3.934, 21.44]], "upper_crystal": {"fills_the_heights_above_A": 21.643, "vectors_A": [[-4.6548, 0.0, 0.0], [0.7758, -7.0679, 0.0], [-2.3274, 1.2773, 0.4172]], "atoms_A": [["Rh", 2.729, 2.054, 18.514]]}}, "run_times": ["r²SCAN relaxation between two leads, in our DFT code (77 atoms): 18 s on one H200.", "r²SCAN transmission in our DFT code (115 atoms): 379 s on one H100.", "PBEsol transmission in our DFT code (115 atoms): 261 s on one H200.", "LAK transmission in our DFT code (115 atoms): 476 s on one H200."]}